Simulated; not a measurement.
{"formula": "Ba2AuP", "space_group": "Fm-3m", "property": "infrared spectrum", "method": {"name": "r²SCAN+rVV10, from the harmonic vibrations at Γ and the Born charges, with the response to a field in r²SCAN", "program": "dft", "known_error": "In our tests of r²SCAN on 200 measured infrared and Raman lines of 41 crystals, half of the frequencies were within 1.6% and nine in ten within 7%, soft ones worst, but no intensity was compared with a measurement."}, "notes": ["By symmetry, the optical modes are T2g, seen in Raman spectra alone; and 2T1u, seen in infrared spectra alone.", "Only a few kinds of bond are examined in naming a mode's motion, so it may also stretch others.", "The lines are at their harmonic, transverse frequencies. Stability away from Γ wasn't calculated. Intensities are areas, averaged over directions and for a mole of the formula as it's written. A relative one has the largest as 100, and is null where symmetry forbids the line. Only the main shares of the kinetic energy are given.", "The values leave out spin–orbit coupling."], "caution": "The crystal's structure or ground state is in some doubt; see the notes after the results.", "structure": {"cell": {"a": 7.822}, "sites": [["Ba", "8c", 0.25, 0.25, 0.25], ["Au", "4a", 0, 0, 0], ["P", "4b", 0.5, 0.5, 0.5]], "relaxed_in": "r²SCAN+rVV10", "starting_structure": "a calculated one from the Alexandria database"}, "values": {"infrared_active_lines": 2, "strongest_line_cm-1": 148, "its_intensity_km_per_mol": 2495, "total_intensity_km_per_mol": 2512, "highest_polar_longitudinal_frequency_cm-1": 213, "lines": [{"frequency_cm-1": 67, "symmetry": "T1u", "relative_intensity": 0, "raman_active": false, "kinetic_energy": "Au 61%, Ba 36%"}, {"frequency_cm-1": 91, "symmetry": "T2g", "relative_intensity": null, "raman_active": true, "kinetic_energy": "Ba 100%"}, {"frequency_cm-1": 148, "symmetry": "T1u", "relative_intensity": 100, "raman_active": false, "kinetic_energy": "P 90%", "motion": "stretches Ba–P"}]}, "ground_state": {"method": "r²SCAN+rVV10", "program": "dft", "energy_above_hull_meV_per_atom": 33, "magnetic_order": "none"}, "notes_on_the_results": {"notes": ["The Born charges, as means over directions and each element's atoms, are 2.76 for Ba, −0.71 for Au and −4.81 for P. A flat surface's strongest phonon polariton, at which the permittivity is −1, lies at 210 cm⁻¹.", "The remaining notes are on the crystal's structure and ground state.", "An estimate puts this formula's other structure higher. It rests on a stored DFT result in the DFT code's r²SCAN, shifted by a fit to the scale of the DFT code's r²SCAN+rVV10. Only the shift depends on a structure that a learned potential relaxed.", "At its size, the gap in r²SCAN+rVV10 is typically 20 to 40% too narrow, by our tests, and can be under half the real one."]}, "run_times": {"this_property": ["r²SCAN+rVV10 finite-difference Γ-point phonons with their ground state (4 atoms, 6×6×6 k-mesh): 38 s on 4 vCPUs (Intel Xeon).", "r²SCAN DFPT permittivity and Born charges with their ground state (4 atoms, 6×6×6 k-mesh, 8×8×8 k-mesh for the density and further k-points of its own for the field's response): 49 s on 4 vCPUs (AMD EPYC).", "Together these used 5.8 vCPU-minutes."]}}